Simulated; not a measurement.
{"formula": "CsLaMnCl6", "space_group": "P312", "property": "relaxed structure and formation energy", "method": {"name": "r²SCAN+U+rVV10 (U = 1.7 eV on Mn)", "program": "dft", "known_error": "On oxides and halides with a U in our tests, it missed measured formation enthalpies by 0.03 eV per atom and volumes by 2% on average. Its competing phases and elements may have used any of our builds. Put on one zero, their energies agreed within 0.13 meV per atom in nine of ten, but about one magnetic run in fifty ended in another state."}, "notes": ["A learned potential took the relaxation's first steps, and DFT finished it. No distortion of lower symmetry was looked for, except any that an order of spins or orbitals brings, so the crystal may be unstable against one.", "The hull is built from a list of measured and predicted phases of these elements, in the same method. Most of those were relaxed by a learned potential and then loosely by DFT, which in a few left the potential's cell as it was.", "The energies of the metals with a U, and of O₂, F₂ and Cl₂, each have a shift that is fitted to measured formation enthalpies.", "The formation energy is relative to bcc Cs, double hcp La, Mn's fitted energy and Cl₂'s fitted energy.", "Our list of phases has no other structure of this formula, so none was compared.", "In our tests on five chlorides and bromides, the gap in r²SCAN with a U was up to 1.5 eV too narrow.", "r²SCAN+U+rVV10 can choose the wrong magnetic order, or give one to a crystal that really has none."], "caution": "Some of these results are doubtful; see the notes after them.", "structure": {"cell": {"a": 6.977, "c": 7.488}, "sites": [["Cs", "1a", 0, 0, 0], ["La", "1d", "1/3", "2/3", 0.5], ["Mn", "1f", "2/3", "1/3", 0.5], ["Cl", "6l", 0.3867, 0.0259, 0.2976]], "relaxed_in": "r²SCAN+U+rVV10 (U = 1.7 eV on Mn)", "before_relaxation": {"source": "a calculated one from the Alexandria database", "space_group": "P312", "cell": {"a": 7.054, "c": 7.689}, "sites": [["Cs", "1a", 0, 0, 0], ["La", "1d", "1/3", "2/3", 0.5], ["Mn", "1f", "2/3", "1/3", 0.5], ["Cl", "6l", 0.3905, 0.0253, 0.3028]]}}, "values": {"formation_energy_eV_per_atom": -2.238, "energy_above_hull_meV_per_atom": 102, "band_gap_eV": 4.27, "gap_is_direct": false, "least_direct_gap_eV": 4.29, "density_g_per_cm3": 2.84, "volume_Å3_per_atom": 35.07, "magnetic_order": "ferromagnetic", "kind_of_order_is_decided_in_this_method": false, "net_moment_μB_per_formula_unit": 5.0, "dimensions_of_bonding": 3, "is_polar": false, "nearest_neighbours_Å": {"Mn–Cl": 2.55, "La–Cl": 2.79, "Cs–Cl": 3.43}, "neighbours": {"Cs": "6 Cl at 3.43 Å [CsCl₆ octahedron, angles 82 to 101°]", "La": "6 Cl at 2.79 Å [LaCl₆ octahedron, angles 78 to 97°]", "Mn": "6 Cl at 2.55 Å [MnCl₆ octahedron, angles 87 to 97°]", "Cl": "1 Mn at 2.55 Å, 1 La at 2.79 Å and 1 Cs at 3.43 Å"}, "lowest_mixture_of_other_formulas": [{"formula": "CsMnCl3", "space_group": "R-3m", "share_of_atoms": 0.556, "formation_energy_eV_per_atom": -1.982, "structure_is_from": "the Materials Project"}, {"formula": "LaCl3", "space_group": "P6_3/m", "share_of_atoms": 0.444, "formation_energy_eV_per_atom": -2.787, "structure_is_from": "the Materials Project"}], "energy_above_that_mixture_meV_per_atom": 102}, "notes_on_the_results": {"notes": ["The lowest orders that were compared lie within 1 meV per magnetic atom of each other, so in this method the crystal would order only below about 10 K, if at all, unless other pairs of spins couple more strongly.", "Through its 6 Cl, La shares edges with 3 Mn. Through its 6 Cl, Mn shares edges with 3 La. That count leaves out Cs.", "The magnetic order is undecided, since the lowest states are too close to rank with confidence.", "Occupations of the d shells' natural orbitals, out of 1 for each spin, with U = 1.7 eV on Mn: Mn, majority 1.00 × 3, 0.99 × 2 and minority 0.09 × 2, 0.02 × 3.", "The band gap runs from the top of the valence bands at a point near k = (0, 0, 0.14) in the majority spin to the bottom of the conduction bands at L in the other. The least direct gap within one spin lies at a point near k = (0, 0, 0.16). Here k is in the reciprocal axes of the conventional cell."]}, "run_times": {"relaxation_and_ground_state": ["The learned potential PET-OMat, first guess at the structure, which DFT may not use (9 atoms): 8 s on 4 vCPUs (Intel Xeon).", "r²SCAN+U+rVV10 single point, 6 runs (spin-polarised): from 9 s (9 atoms, 24 k-points, light settings) to 19 s (9 atoms, 48 k-points) on 4 vCPUs (Intel Xeon), summing to 83 s.", "r²SCAN+U+rVV10 relaxation, 4 runs (spin-polarised): from 10 s (9 atoms, 150 k-points, 2 steps) to 37 s (18 atoms, 96 k-points, 2 steps) on 16 vCPUs (Intel Xeon), summing to 75 s.", "r²SCAN+U+rVV10 single point with band energies, 3 runs (9 atoms, 192 k-points, spin-polarised): from 12 s (bands at 13 k-points) to 39 s (bands at 34 k-points) on 16 vCPUs (Intel Xeon), summing to 74 s.", "Together these used 46 vCPU-minutes."]}}